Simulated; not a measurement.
{"material": "Cmcm ZrTe₅(010) on P6₃/mmc Tc(10-10)", "family": "joints between two conductors", "design": {"substrate": "Tc", "film": "ZrTe5", "fit": 1}, "method": "One abrupt interface between two stoichiometric slabs in vacuum, at 0 K, with the film strained to the substrate. Indices are on the axes of each space group's standard setting. Each crystal was relaxed beforehand in r²SCAN+rVV10 in VASP. The learned potential PET-MAD ranked its faces and endings, and with D3 chose the arrangement, and but for magnetic metals and some other magnets set the film's thinning and inner displacements and each slab's far face, which DFT holds as they are. r²SCAN+rVV10 in our DFT code (PAW, 480 eV, dipole correction) relaxed up to 6 Å on each side of the interface, and the same atoms of each slab alone, for up to three pairs of endings. The values are those of the pair with the highest work of separation less the cost of its two cuts, which is the potential's less what the bare slabs gain in DFT.", "check_against_measurements": {"summary": "The works were compared with published values for 30 pairs. The 6 pairs of solid elements, whose values rest on estimated surface energies, were 0.27 J/m² off (root mean square), but the 24 of a metal on a carbide, nitride or boride, mostly measured as liquid drops and then raised by 28% (the median by which the solid metals' calculated surface energies exceed their liquids' measured surface tensions), were 1.3 J/m² too high on average, and their differences hardly beat predicting none (1.15 against 1.26 J/m²). The work functions of 41 faces, nearly all of elements, were 0.31 eV off, and 0.11 eV too low on average. Works between other compounds, and the distance, are unchecked. About a fifth of the library was added after this comparison: most of its magnets, ordered alloys and semimetals, every crystal of over 24 atoms, and those with Pr, Nd or a noble gas.", "properties": {"work of separation": {"bar": "missed, with an error in a change of 1.18 J/m², against a bar of 0.45 and 1.44 for predicting no change", "least_change_taken_as_resolved": "1.45 J/m²"}, "contact potential": {"bar": "missed, with an error in a change of 0.41 eV, against a bar of 0.30 and 0.82 for predicting no change", "least_change_taken_as_resolved": "0.45 eV"}}}, "warnings": ["Nothing tests how far the two crystals would react in time, or whether this interface could be grown. Other faces, endings or oxygen contents can give very different values."], "caution": "Some of these results are doubtful; see the notes after them.", "substrate": {"formula": "Tc", "space_group": "P6_3/mmc", "lattice_lengths_A": [2.733, 2.733, 4.377], "face": "(10-10)", "cells_in_the_ending": 1, "outer_planes_before_relaxing": "Tc, Tc at 0.8 Å, Tc at 2.4 Å", "bare_work_function_eV": 4.58}, "film": {"formula": "ZrTe5", "space_group": "Cmcm", "lattice_lengths_A": [4.016, 14.85, 13.684], "face": "(010)", "cells_in_the_ending": 1, "outer_planes_before_relaxing": "Te₂, ZrTe at 1.6 Å, Te₂ at 2.1 Å", "on_the_relaxed_bare_face": "each element's outermost atom lies at a depth of 0.0 Å for Te and 1.7 Å for Zr", "note": "The lattice lengths are the unstrained crystal's, and the bare levels the strained film's.", "bare_work_function_eV": 4.64}, "fit": "2 cells of ZrTe₅(010) on 9 of Tc(10-10), with [100] along [1-210], in 107.7 Å² and 138 atoms; the film is strained by +2.1% and −4.0% in the plane and +0.4% along its normal", "values": {"work_of_separation_J_per_m2": 1.98, "shortest_distance_across_A": 2.61, "contact_potential_eV": 0.06}, "standard_errors": {"contact_potential_eV": 0.08}, "definitions": {"work_of_separation_J_per_m2": "The energy to part the interface into two relaxed slabs, with the film still strained.", "shortest_distance_across_A": "The shortest distance between an atom of the substrate and one of the film.", "contact_potential_eV": "The film's work function less the substrate's, on the bare faces that join.", "standard_errors": "Rough allowances for tied endings, a field in a slab, charge in r²SCAN's bands or a semimetal's gap on the k-mesh. They aren't statistical, and leave out the method's own error."}, "search": ["the learned potential PET-MAD, with D3's dispersion, relaxed 32 placings, and has a work of separation of 2.14 J/m² for this one", "Tc ends, before relaxing and in one cell of its face, in Tc, Tc at 0.8 Å, Tc at 2.4 Å", "ZrTe₅ ends, before relaxing and in one cell of its face, in Te₂, ZrTe at 1.6 Å, Te₂ at 2.1 Å"], "other_endings": [], "bonding": "shortest distance across 2.61 Å (Te–Tc, the film's atom first); contacts within 1.17 times their covalent radii and 0.7 Å of both atoms' shortest: Te–Tc 22.3 per nm² at 2.61–3.28 Å, Zr–Tc 2.8 per nm² at 3.09–3.32 Å", "structure": {"cell_A": [[8.2, 0.0, 0.0], [0.0, 13.13, 0.0], [0.0, 0.0, 38.4]], "symbols": "Tc Tc Tc Tc Tc Tc Tc Tc Tc Tc Tc Tc Tc Tc Tc Tc Tc Tc Tc Tc Tc Tc Tc Tc Tc Tc Tc Tc Tc Tc Tc Tc Tc Tc Tc Tc Tc Tc Tc Tc Tc Tc Tc Tc Tc Tc Tc Tc Tc Tc Tc Tc Tc Tc Tc Tc Tc Tc Tc Tc Tc Tc Tc Tc Tc Tc Tc Tc Tc Tc Tc Tc Tc Tc Tc Tc Tc Tc Tc Tc Tc Tc Tc Tc Tc Tc Tc Tc Tc Tc Te Te Te Zr Te Te Te Te Zr Te Te Te Te Te Te Zr Te Te Te Te Zr Te Te Te Te Te Te Zr Te Te Te Te Zr Te Te Te Te Te Te Zr Te Te Te Te Zr Te Te Te", "substrate_atoms": 90, "positions_from_the_learned_potential_A": [[2.73, 3.28, 6.93], [1.37, 1.09, 7.6], [1.37, 3.28, 9.15], [8.2, 1.09, 9.95], [2.73, 3.28, 11.56], [1.36, 1.11, 12.34], [1.35, 3.3, 13.99], [8.19, 1.14, 14.72], [2.74, 3.36, 16.29], [1.39, 1.0, 17.01], [2.73, 7.66, 6.93], [1.37, 5.47, 7.6], [1.37, 7.66, 9.15], [8.2, 5.47, 9.95], [2.73, 7.66, 11.56], [1.37, 5.44, 12.35], [1.38, 7.65, 13.9], [0.0, 5.46, 14.84], [2.76, 7.6, 16.23], [1.38, 5.42, 17.25], [2.73, 12.03, 6.93], [1.37, 9.84, 7.6], [1.37, 12.03, 9.15], [8.2, 9.84, 9.95], [2.73, 12.04, 11.56], [1.37, 9.85, 12.31], [1.37, 12.05, 13.9], [0.01, 9.83, 14.67], [2.71, 11.99, 16.14], [1.36, 9.9, 17.05], [5.46, 3.28, 6.93], [4.1, 1.09, 7.6], [4.1, 3.28, 9.15], [2.73, 1.09, 9.95], [5.47, 3.28, 11.56], [4.11, 1.11, 12.34], [4.11, 3.33, 13.99], [2.72, 1.13, 14.72], [5.46, 3.25, 16.34], [4.05, 0.97, 16.99], [5.46, 7.66, 6.93], [4.1, 5.47, 7.6], [4.1, 7.66, 9.15], [2.73, 5.47, 9.95], [5.47, 7.66, 11.56], [4.11, 5.46, 12.36], [4.12, 7.62, 13.93], [2.72, 5.47, 14.76], [5.49, 7.71, 16.28], [4.09, 5.47, 17.22], [5.46, 12.03, 6.93], [4.1, 9.84, 7.6], [4.1, 12.03, 9.15], [2.73, 9.84, 9.95], [5.47, 12.04, 11.56], [4.09, 9.84, 12.32], [4.08, 12.03, 13.91], [2.73, 9.77, 14.72], [5.51, 12.1, 16.13], [4.12, 9.94, 16.99], [8.2, 3.28, 6.93], [6.84, 1.09, 7.6], [6.83, 3.28, 9.15], [5.47, 1.09, 9.95], [8.2, 3.28, 11.56], [6.84, 1.12, 12.33], [6.82, 3.32, 13.98], [5.46, 1.14, 14.72], [8.18, 3.27, 16.32], [6.83, 1.1, 17.32], [8.2, 7.66, 6.93], [6.84, 5.47, 7.6], [6.83, 7.66, 9.15], [5.47, 5.47, 9.95], [8.2, 7.66, 11.56], [6.83, 5.49, 12.37], [6.83, 7.62, 13.99], [5.48, 5.46, 14.93], [0.08, 7.66, 16.22], [6.83, 5.6, 17.23], [8.2, 12.03, 6.93], [6.84, 9.84, 7.6], [6.83, 12.03, 9.15], [5.47, 9.84, 9.95], [8.2, 12.04, 11.56], [6.84, 9.82, 12.31], [6.83, 12.05, 13.86], [5.47, 9.84, 14.65], [8.16, 12.1, 16.12], [6.84, 9.95, 16.87], [4.8, 8.22, 31.47], [4.81, 5.46, 31.46], [6.86, 0.28, 29.95], [2.75, 6.85, 29.82], [4.8, 2.71, 29.33], [4.81, 10.98, 29.33], [6.86, 4.43, 28.15], [6.85, 9.26, 28.15], [4.82, 0.28, 27.69], [4.81, 6.85, 27.56], [6.86, 12.04, 26.04], [6.87, 1.65, 26.04], [2.76, 8.22, 23.99], [2.77, 5.48, 23.99], [4.66, 0.78, 22.35], [4.82, 6.83, 22.37], [2.81, 3.36, 21.47], [2.75, 11.73, 21.9], [5.32, 5.61, 19.67], [4.89, 9.34, 21.0], [6.8, 0.51, 20.24], [2.84, 8.42, 18.74], [4.74, 12.03, 18.73], [4.99, 2.52, 18.9], [0.7, 8.22, 31.47], [0.71, 5.46, 31.46], [2.76, 0.28, 29.95], [6.85, 6.85, 29.82], [0.7, 2.71, 29.33], [0.71, 10.98, 29.33], [2.76, 4.43, 28.15], [2.75, 9.26, 28.15], [0.72, 0.28, 27.69], [0.71, 6.85, 27.56], [2.76, 12.04, 26.04], [2.77, 1.65, 26.04], [6.86, 8.22, 23.99], [6.87, 5.48, 23.99], [0.7, 0.67, 22.35], [0.73, 6.92, 22.48], [6.86, 2.86, 22.04], [6.85, 11.19, 22.02], [1.46, 5.61, 20.09], [0.72, 9.39, 21.04], [2.68, 0.83, 19.91], [7.09, 8.01, 18.62], [0.68, 12.04, 18.73], [0.41, 2.6, 18.89]], "relaxed_positions_A": [[2.73, 3.28, 6.93], [1.37, 1.09, 7.6], [1.37, 3.28, 9.15], [8.2, 1.09, 9.95], [2.73, 3.28, 11.56], [1.36, 1.1, 12.33], [1.36, 3.3, 13.96], [8.21, 1.09, 14.71], [2.73, 3.3, 16.24], [1.4, 0.98, 16.99], [2.73, 7.66, 6.93], [1.37, 5.47, 7.6], [1.37, 7.66, 9.15], [8.2, 5.47, 9.95], [2.73, 7.66, 11.56], [1.37, 5.45, 12.34], [1.38, 7.67, 13.87], [-0.01, 5.46, 14.76], [2.76, 7.58, 16.22], [1.34, 5.34, 17.13], [2.73, 12.03, 6.93], [1.37, 9.84, 7.6], [1.37, 12.03, 9.15], [8.2, 9.84, 9.95], [2.73, 12.04, 11.56], [1.37, 9.86, 12.31], [1.37, 12.03, 13.92], [0.01, 9.85, 14.69], [2.71, 11.97, 16.16], [1.36, 9.84, 17.04], [5.46, 3.28, 6.93], [4.1, 1.09, 7.6], [4.1, 3.28, 9.15], [2.73, 1.09, 9.95], [5.47, 3.28, 11.56], [4.11, 1.1, 12.34], [4.09, 3.31, 13.95], [2.73, 1.14, 14.71], [5.43, 3.27, 16.28], [4.07, 0.95, 16.98], [5.46, 7.66, 6.93], [4.1, 5.47, 7.6], [4.1, 7.66, 9.15], [2.73, 5.47, 9.95], [5.47, 7.66, 11.56], [4.1, 5.47, 12.36], [4.11, 7.63, 13.92], [2.7, 5.46, 14.73], [5.49, 7.7, 16.23], [4.1, 5.51, 17.12], [5.46, 12.03, 6.93], [4.1, 9.84, 7.6], [4.1, 12.03, 9.15], [2.73, 9.84, 9.95], [5.47, 12.04, 11.56], [4.1, 9.85, 12.31], [4.09, 12.03, 13.92], [2.73, 9.76, 14.72], [5.52, 12.09, 16.16], [4.13, 9.93, 16.95], [8.2, 3.28, 6.93], [6.84, 1.09, 7.6], [6.83, 3.28, 9.15], [5.47, 1.09, 9.95], [8.2, 3.28, 11.56], [6.83, 1.12, 12.32], [6.82, 3.28, 13.96], [5.46, 1.13, 14.7], [8.18, 3.3, 16.25], [6.84, 1.22, 17.19], [8.2, 7.66, 6.93], [6.84, 5.47, 7.6], [6.83, 7.66, 9.15], [5.47, 5.47, 9.95], [8.2, 7.66, 11.56], [6.83, 5.48, 12.36], [6.83, 7.62, 13.94], [5.47, 5.45, 14.86], [0.09, 7.63, 16.16], [6.81, 5.62, 17.14], [8.2, 12.03, 6.93], [6.84, 9.84, 7.6], [6.83, 12.03, 9.15], [5.47, 9.84, 9.95], [8.2, 12.04, 11.56], [6.84, 9.82, 12.32], [6.83, 12.04, 13.84], [5.47, 9.87, 14.64], [8.14, 12.08, 16.18], [6.82, 9.88, 16.88], [4.8, 8.09, 31.49], [4.81, 5.32, 31.48], [6.87, 0.15, 29.96], [2.76, 6.71, 29.83], [4.8, 2.57, 29.34], [4.81, 10.85, 29.34], [6.86, 4.3, 28.17], [6.86, 9.12, 28.17], [4.82, 0.15, 27.71], [4.81, 6.71, 27.57], [6.87, 11.9, 26.06], [6.87, 1.52, 26.06], [2.76, 8.09, 24.0], [2.77, 5.34, 24.01], [4.74, 0.66, 22.36], [4.83, 6.75, 22.37], [2.82, 3.13, 21.56], [2.82, 11.59, 21.95], [5.45, 5.53, 19.66], [5.02, 9.21, 21.02], [6.87, 0.48, 20.19], [2.93, 8.43, 18.73], [4.75, 11.96, 18.74], [5.0, 2.48, 18.89], [0.7, 8.09, 31.49], [0.71, 5.32, 31.48], [2.77, 0.15, 29.96], [6.86, 6.71, 29.83], [0.7, 2.57, 29.34], [0.71, 10.85, 29.34], [2.76, 4.3, 28.17], [2.76, 9.12, 28.17], [0.72, 0.15, 27.71], [0.71, 6.71, 27.57], [2.77, 11.9, 26.06], [2.77, 1.52, 26.06], [6.86, 8.09, 24.0], [6.87, 5.34, 24.01], [0.75, 0.54, 22.38], [0.74, 6.81, 22.49], [6.94, 2.78, 22.03], [6.87, 11.27, 22.06], [1.71, 5.64, 20.09], [0.73, 9.31, 21.16], [2.72, 0.7, 20.0], [7.29, 7.96, 18.6], [0.76, 11.95, 18.73], [0.5, 2.59, 18.88]], "largest_force_eV_per_A": 0.059}, "notes_on_the_results": {"warnings": ["ZrTe₅ has few states at its Fermi level, which its faces, strain or doping can therefore move, and it's calculated without spin–orbit coupling. On this k-mesh its slab shows a gap of 0.15 eV, within which that level is unsure, and the standard errors allow half of it.", "The joined cell has rearranged, moving an atom of Te in ZrTe₅ by 2.2 Å, and another search could end elsewhere.", "In the joined cell, through much of the slab of ZrTe₅, some distances between neighbours have changed by about 0.4 Å beyond any strain, so it may no longer have the structure that is named."]}, "run_times": ["structure search with the learned potential PET-MAD and D3 (138 atoms): 283 s on 16 vCPUs (AMD EPYC).", "r²SCAN+rVV10 relaxation of a slab in our DFT code, 3 runs (48 to 138 atoms): 57 to 2,002 s each on 16 vCPUs (Intel Xeon).", "r²SCAN+rVV10 single point of a slab in our DFT code, 2 runs (90 to 138 atoms): 147 to 561 s each on 60 vCPUs (Intel Xeon).", "r²SCAN+rVV10 single point of a slab in our DFT code (48 atoms): 224 s on 16 vCPUs (Intel Xeon)."]}